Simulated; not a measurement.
{"formula": "MoTe2", "space_group": "P-6m2", "property": "point defect", "of": {"defect": "Mo vacancy", "site": ["Mo", "2g", 0, 0, 0.2523]}, "method": {"name": "r²SCAN+rVV10 supercell at one k-point, searched from several starting structures in PBEsol, corrected for its size, and set against HSE06's band edges", "program": "VASP 6.6.1, with our DFT code for the band edges and the permittivity, and pydefect 0.10.1 for the correction"}, "notes": ["Charges from +2 to −4 were calculated, in a supercell of 108 atoms whose images lie 10.6 Å apart. There, at one mean-value k-point, away from Γ, VASP relaxed 45 defect structures with PBEsol, and then, with r²SCAN+rVV10, the best at each charge that the defect held. A relaxation stops, often at its first step in the second functional, once it is predicted to gain under 4 meV more in the first or 8 meV in the second, and that gain is counted. One that runs out of steps may have up to 50 meV left. The size correction (after Kumagai and Oba) uses a static permittivity taken as 8 to 20 by axis. In our DFT code's perturbation theory with r²SCAN a polar vibration is too near zero in frequency to fix the permittivity, and that vibration is taken as real and very soft. Of three sites it is on the one that is lowest at a charge of −4, by 0.07 and 0.11 eV in PBEsol. Its other charges were started only there, and on another site its levels may differ.", "The remaining notes are on the crystal's structure and ground state.", "Without spin–orbit coupling, a narrow gap in r²SCAN+rVV10 of a compound of Sb, Te, Hg or Tl can be too wide as well as too narrow."], "values": {"host_band_gap_eV": 1.27, "stable_charges": [2, 0, -1, -2], "further_charges_may_be_stable": true, "transition_levels": [{"charges": "+2/0", "above_valence_band_eV": 0.45, "below_conduction_band_eV": 0.82}, {"charges": "0/-1", "above_valence_band_eV": 0.7, "below_conduction_band_eV": 0.58}, {"charges": "-1/-2", "above_valence_band_eV": 0.92, "below_conduction_band_eV": 0.35}], "formation_energy_with_fermi_level_at_valence_band_top_eV": {"+2": 1.72, "+1": 2.2, "0": 2.62, "-1": 3.32, "-2": 4.24}, "formation_energy_with_fermi_level_in_mid_gap_eV": 2.62, "growth_for_these_energies": {"favours_the_defect": "most", "chemical_potentials_from_elements_at_0_K_eV": {"Mo": -0.89}, "in_equilibrium_with": ["elemental Te"]}, "opposite_growth": {"chemical_potentials_from_elements_at_0_K_eV": {"Mo": -0.25}, "in_equilibrium_with": ["solid Mo₃Te₄ from the Materials Project"], "adds_to_formation_energy_eV": 0.64}, "capture_of_a_carrier": {"charge_before": -1, "captures": "hole", "zero_phonon_line_eV": 0.7, "relaxation_energy_eV": 0.1, "mean_phonon_energy_meV": 12, "huang_rhys_factor": 8.5, "classical_barrier_to_nonradiative_capture_eV": 0.91, "emission_peak_if_radiative_eV": 0.6, "emission_width_at_300_K_eV": 0.17}}, "structure": {"cell": {"a": 3.547, "c": 28.715}, "sites": [["Mo", "1a", 0, 0, 0], ["Mo", "1d", "1/3", "2/3", 0.5], ["Mo", "2g", 0, 0, 0.2523], ["Te", "2g", 0, 0, 0.4376], ["Te", "2h", "1/3", "2/3", 0.0624], ["Te", "2i", "2/3", "1/3", 0.1899], ["Te", "2i", "2/3", "1/3", 0.3147]], "relaxed_in": "r²SCAN+rVV10", "starting_structure": "a calculated one from the Open Quantum Materials Database"}, "ground_state": {"method": "r²SCAN+rVV10", "program": "our DFT code", "energy_above_hull_meV_per_atom": 8, "magnetic_order": "none"}, "notes_on_the_results": {"notes": ["Aligned by the mean electrostatic potential, HSE06's valence-band top lies 0.22 eV below r²SCAN+rVV10's, and its conduction-band bottom 0.12 eV above r²SCAN+rVV10's, whose gap is 0.93 eV with the supercell's settings. These values leave out spin–orbit coupling, which narrows the ground state's gap by 0.02 eV. Unless it is said below, a deep level stays put while those edges move, so its depth changes by that edge's shift.", "The level (+2/0) takes more than one electron at once, but there the charge +1 lies 0.04 eV higher, so near that a negative U isn't shown.", "At a charge of −2, its 6 nearest Te (at first 2.72 Å away) move by up to 0.3 Å inwards. At a charge of −1, with three unpaired electrons and 67% of the atoms' spin on five Mo, its 6 nearest Te (at first 2.72 Å away) move by 0.1 to 0.3 Å inwards. At a charge of 0, with two unpaired electrons and 73% of the atoms' spin on four Mo, its 6 nearest Te (at first 2.72 Å away) move about 0.2 Å inwards. At a charge of +2, its 6 nearest Te (at first 2.72 Å away) move about 0.15 Å inwards.", "At a charge of −1 the defect can capture a hole from the valence-band top, which frees 0.70 eV. The atoms then move, by 4.6 amu^½ Å in mass-weighted distance, and give 0.10 eV to phonons, so the emission peaks at 0.60 eV. By the forces that set off that motion, the phonons' mean energy is 12 meV, and so the Huang–Rhys factor is 8.5. That makes the band 0.08 eV wide at half its height in the cold, and 0.17 eV at 300 K. The two states' parabolas cross 0.91 eV up, which is the classical barrier to capture without light. Any error in HSE06's gap passes into these energies. Stiff modes rule the phonons' mean energy, so the Huang–Rhys factor is a lower bound. In our tests in GaN, this method's emission peaks were 0.15 to 0.9 eV too low.", "At a charge of −2 or above, the vacancy's holes can bond the anions around it in many ways. So further starting structures brought those anions together, or moved one towards the empty site. The most promising new structures, if any, were also relaxed in r²SCAN+rVV10, and count where it finds them clearly lower. A still lower one isn't ruled out. The spin isn't settled, since with no unpaired electrons the charge of 0 lies only about 0.07 eV higher than with two; and with one unpaired electron the charge of −1 lies only about 0.05 eV higher than with three. Not every starting structure settled in the search for a distortion that traps a hole at a charge of −2, so a lower state at a charge of −1 may have been missed.", "The charge −1 is stable by only 0.11 eV, which is within this method's error, so it may not be stable at all. Each charge's spin was chosen at a k-point that splits degenerate levels, and in PBEsol unless another came close there, so a higher one may be the true one.", "The remaining notes are on the crystal's structure and ground state.", "The crystal lies 8 meV per atom above another structure of this formula, a measured one (COD 9009147) in space group P6_3/mmc."], "on_the_method": {"known_error": "This sort of defect wasn't checked systematically, but donors' levels deeper than 0.1 eV were 0.4 eV from measured ones on average, and anion vacancies' 0.6 eV; formation energies were 0.5 eV off for Schottky and Frenkel pairs, nearly all in halides, and a like calculation of neutral oxygen vacancies was 0.8 eV off."}}, "run_times": {"this_property": ["Our DFT code, r²SCAN single point, 2 runs (12 atoms): 7 s (49 k-points) and 28 s (242 k-points) on 4 vCPUs (AMD EPYC).", "Our DFT code, r²SCAN single point with band energies, 3 runs (12 atoms, 49 k-points): from 10 s (bands at 14 k-points) to 16 s (bands at 39 k-points) on 4 vCPUs (AMD EPYC), summing to 38 s.", "Our DFT code, HSE06 single point with band energies (12 atoms, 64 k-points, bands at 2 k-points): 2.1 min on 16 vCPUs (Intel Xeon).", "Our DFT code, r²SCAN single point with band energies (12 atoms, 64 k-points, bands at 4 k-points): 16 s on 4 vCPUs (Intel Xeon).", "Our DFT code, r²SCAN DFPT Γ-point phonons, permittivity and Born charges with their ground state (12 atoms, 162 k-points, further k-points of its own for the field's response): 2.2 min on 16 vCPUs (Intel Xeon).", "pydefect, finite-size charge corrections, 38 runs: 2 to 4 s each on 4 vCPUs, summing to 1.8 min.", "Its runs, timed or not, include those on the perfect crystal, and any on an element, but not those behind its hull of competing phases."]}}